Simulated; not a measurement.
{"formula": "La2YMg", "space_group": "P4mm", "property": "a calculation that gave no result", "of": {"calculation": "magnetocrystalline anisotropy", "settings": {"functional": "r2SCAN", "self-consistent": false}}, "method": {"name": "magnetocrystalline anisotropy, for the crystal as relaxed in r²SCAN", "program": "dft"}, "notes": ["The remaining notes are on the crystal's structure and ground state.", "r²SCAN can give a metal moments that are too large, or that the real one lacks, and can choose the wrong order."], "structure": {"cell": {"a": 3.812, "c": 9.227}, "sites": [["La", "1a", 0, 0, 0], ["La", "1b", 0.5, 0.5, 0.2812], ["Y", "1a", 0, 0, 0.5522], ["Mg", "1b", 0.5, 0.5, 0.7609]], "relaxed_in": "r²SCAN", "starting_structure": "a calculated one from the Alexandria database"}, "ground_state": {"method": "r²SCAN", "program": "dft", "energy_above_hull_meV_per_atom": 16, "magnetic_order": "antiferromagnetic"}, "notes_on_the_results": {"notes": ["The anisotropy is not settled, since the spins' response to spin–orbit coupling could not be solved."]}, "run_times": {"this_calculation": ["r²SCAN single point with force-theorem magnetic anisotropy, stopped by an error, 2 runs (8 atoms, 162 k-points, spin-polarised): 88 s to 1.8 min each on 16 vCPUs (AMD EPYC)."]}}